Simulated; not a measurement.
{"formula": "PbGa2Se2S2", "space_group": "Cccm", "property": "Bader charges", "method": {"name": "r²SCAN+rVV10, with Bader's analysis of the density", "program": "our DFT code", "known_error": "In our tests on over 100 crystals, our DFT code's and VASP's mean charges of an element differed by 0.01 e in the median, and by about 0.3 e at most, in perchlorates, where our DFT code's match a calculation with all the electrons."}, "notes": ["A Bader charge is not an oxidation state: in a salt it's usually smaller, and in an alloy it also counts how the atoms share the space.", "Our own script averages the atoms' charges, and gives any maximum of the density on a bond between two like atoms of a non-metal or metalloid to those atoms.", "The values leave out spin–orbit coupling.", "The remaining notes are on the crystal's structure and ground state.", "The gap in r²SCAN+rVV10 is typically 20 to 30% too narrow, by our tests.", "With spin–orbit coupling a gap in r²SCAN+rVV10 is usually too narrow, so it needn't be nearer the real one than the gap without."], "structure": {"cell": {"a": 6.144, "b": 10.493, "c": 10.685}, "sites": [["Pb", "4a", 0, 0, 0.25], ["Ga", "8l", 0.0061, 0.2644, 0], ["Se", "8k", 0.25, 0.25, 0.3287], ["S", "8l", 0.2286, 0.0853, 0]], "relaxed_in": "r²SCAN+rVV10", "starting_structure": "a calculated one, made by putting other elements into a structure from the Materials Project or the Crystallography Open Database and relaxing it with the learned potential PET-OMat"}, "values": {"mean_charges_e": {"Pb": 1.13, "Ga": 1.2, "Se": -0.81, "S": -0.95}, "mean_basin_volumes_Å3": {"Pb": 25.0, "Ga": 12.9, "Se": 31.3, "S": 28.5}}, "ground_state": {"method": "r²SCAN+rVV10", "program": "our DFT code", "energy_above_hull_meV_per_atom": 16, "magnetic_order": "none"}, "run_times": {"this_property": ["Our DFT code, r²SCAN+rVV10 single point with Bader charges (14 atoms, 108 k-points): 53 s on 4 vCPUs (Intel Xeon)."]}}